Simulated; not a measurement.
{"series": "cyclo[CCCH(O)CHCH]*, on the clean faces of conductors", "what_changes": "the face", "about": "These values are gathered from the members' own records, and the series may have further members that aren't given here. A pair of members is compared in the methods that have both. The methods disagree on it if two put it in opposite orders, each by more than any stated margin, and it's otherwise too close to tell if one is within that margin. Signs are counted likewise. A percentage is null where the mean size is within the margin. Agreement between methods doesn't show that they're right.", "quantities": [{"quantity": "the energy of H2O(g) + 5 CH4(g) → cyclo[CCCH(O)CHCH]* + 9.5 H2(g), in eV", "methods_and_checks": ["Plane-wave PAW DFT. rev-vdW-DF2 made the structures and vibrations, from starts that learned potentials proposed, and r²SCAN+rVV10, optB88-vdW and RPBE are single points on those structures. optB88-vdW is close kin to rev-vdW-DF2, so their agreement shows little, and RPBE has no dispersion, so it binds large fragments too weakly. A star marks what is adsorbed. Each fragment is alone in its cell on a clean face, where a film that grows is crowded and rough. Energies are electronic, with no zero-point energy unless they say so. Against 9 binding energies of H, O and small molecules on Ru, Rh and Ir, derived from measurements, the mean absolute error was 0.33 eV (29% of the mean size) in rev-vdW-DF2, 0.49 (43%) in r²SCAN+rVV10, 0.33 (29%) in optB88-vdW and 0.29 (25%) in RPBE. In rev-vdW-DF2, all of them were too strong. RPBE's error is mostly that of NH₃ and two alkanes, which it binds too weakly or not at all. In rev-vdW-DF2, 7 differences between them of over 0.2 eV (0.61 on average) were 25% off, and 100% had the right sign. So rev-vdW-DF2 missed our pass mark (0.2 eV and 25%, with differences under 50% off and 85% right in sign). Trends between faces are barely tested. No measured case had a halogen, a precursor or a large ligand, or was on Mo or a compound."], "members": [{"member": "Ir(211)", "rev-vdW-DF2": 5.48, "r²SCAN+rVV10": 5.99, "optB88-vdW": 5.64, "RPBE": 7.72}, {"member": "Mo(321)", "rev-vdW-DF2": 3.73, "r²SCAN+rVV10": 4.3, "optB88-vdW": 3.85, "RPBE": 5.9}, {"member": "Ru(10-11)", "rev-vdW-DF2": 5.35, "r²SCAN+rVV10": 5.92, "optB88-vdW": 5.45, "RPBE": 7.55}, {"member": "Ru(10-15)", "rev-vdW-DF2": 4.98, "r²SCAN+rVV10": 5.55, "optB88-vdW": 5.11, "RPBE": 7.34}], "agreement": {"margin": 0.05, "all methods but RPBE": {"on_each_member's_sign": {"agree": 4, "disagree": 0}, "on_each_pair's_order": {"agree": 6, "disagree": 0}}, "all methods": {"on_each_member's_sign": {"agree": 4, "disagree": 0}, "on_each_pair's_order": {"agree": 6, "disagree": 0}}, "r²SCAN+rVV10 against rev-vdW-DF2": {"on_each_member's_sign": {"agree": 4, "disagree": 0}, "on_each_pair's_order": {"agree": 6, "disagree": 0}, "mean_difference": 0.555, "mean_absolute_difference_as_percent_of_the_mean_size": 11.4, "mean_absolute_difference_in_changes_between_members_as_percent_of_their_mean_size": 3.2}, "optB88-vdW against rev-vdW-DF2": {"on_each_member's_sign": {"agree": 4, "disagree": 0}, "on_each_pair's_order": {"agree": 6, "disagree": 0}, "mean_difference": 0.127, "mean_absolute_difference_as_percent_of_the_mean_size": 2.6, "mean_absolute_difference_in_changes_between_members_as_percent_of_their_mean_size": 3.4}, "RPBE against rev-vdW-DF2": {"on_each_member's_sign": {"agree": 4, "disagree": 0}, "on_each_pair's_order": {"agree": 6, "disagree": 0}, "mean_difference": 2.24, "mean_absolute_difference_as_percent_of_the_mean_size": 45.9, "mean_absolute_difference_in_changes_between_members_as_percent_of_their_mean_size": 10.9}}}]}